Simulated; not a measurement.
{"formula": "Hf2SnB", "space_group": "R-3m", "property": "optical response and colour of a metal", "method": {"name": "r²SCAN", "program": "dft", "known_error": "In our tests on 21 metals, its reflectance near 633 nm missed the measured one by 4 percentage points in the median, but by 19 to 28 in copper, TiN and AuAl₂, and in an earlier test by 38 in VN."}, "notes": ["The spectrum is that of independent particles, without local fields or spin–orbit coupling. The free electrons' damping isn't calculated, but taken as 0.1 eV. The transitions between bands are smeared by 0.1 eV, and their lifetimes, which would smooth peaks and dips, are left out.", "A reflectance is a flat surface's at normal incidence, and the colour is that of its mirror reflection in daylight. They and ε are means over polarisations. The film is free-standing and has that mean ε, and the sunlight is AM1.5G. The sphere is far smaller than the wavelength, and a value for a range is a mean over photon energy. The dip is the lowest clear local minimum from 390 to 750 nm, and its place is only rough.", "The lowest plasmon is taken as the first energy at which ε₁ rises through zero with an ε₂ under 2, or under 5 if that zero is sharp. The strongest peak of energy loss can lie far higher. Over 8 eV ε₁ often grazes zero, so the plasmon can be many eV wide, and another zero could have counted. Its energy hasn't been tested against measurement."], "structure": {"cell": {"a": 3.437, "c": 21.928}, "sites": [["Hf", "6c", 0, 0, 0.2237], ["Sn", "3a", 0, 0, 0], ["B", "3b", 0, 0, 0.5]], "relaxed_in": "r²SCAN", "starting_structure": "a calculated one from the Alexandria database"}, "values": {"unscreened_plasma_energy_of_free_electrons_eV": 4.37, "least_unscreened_plasma_energy_over_polarisations_eV": 2.49, "polarisation_of_plasmon_and_onset": "across c", "lowest_plasmon_eV": 17.2, "interband_onset_eV": null, "reflectance_percent": {"450 nm": 52, "550 nm": 51, "633 nm": 53, "650 nm": 53}, "permittivity_at_633_nm": {"ε1": 5.2, "ε2": 22}, "dip_in_reflectance": {"wavelength_nm": 530, "reflectance_percent": 51}, "interband_ε2": {"0.5 eV": 26, "0.75 eV": 23, "1 eV": 26, "1.25 eV": 23, "1.5 eV": 20, "2 eV": 21, "3 eV": 16, "5 eV": 7.2}, "colour_CIELAB": {"L*": 77, "a*": 2, "b*": -1, "C*": 2}, "sunlight_absorbed_by_an_opaque_piece_percent": 45, "daylight_through_a_10_nm_film_percent": 23, "width_of_hyperbolic_range_eV": 0.0, "absorption_of_a_small_sphere_in_water_um2_per_um3": {"400 to 700 nm": 13, "700 to 1350 nm": 4.9}, "mean_interband_ε2_from_800_to_2500_nm": 24}, "ground_state": {"method": "r²SCAN", "program": "dft", "energy_above_hull_meV_per_atom": 110, "magnetic_order": "none"}, "notes_on_the_results": {"notes": ["The free electrons' plasma energy is 4.37 eV (5.1 across c and 2.5 along c). The plasmon is given for light polarised across c, where the crystal conducts best. That polarisation's ε₁ first rises through zero at 1.61 eV, but with an ε₂ of 23 that is too damped to count as a plasmon. The lowest zero that is sharp, or has little loss, is the plasmon at 17.20 eV.", "Up to 8 eV, the mean ε₂ of the transitions between bands has a local peak of 7.9 at 7.7 eV. For light polarised across c, the ε₂ of the transitions between bands is already over 1 at 0.3 eV, the lowest energy that is looked at, so no onset is given. A clear window, in which it stays under 1 just above the plasmon, is looked for only where the plasmon lies under 5 eV.", "At 633 nm, depending on the polarisation, it reflects 54% across c and 50% along c, a contrast of 5 points by the unrounded values.", "The absorption of a small sphere of it in water has no strong, clear peak between 0.5 and 5 eV, but rises to 76 μm² per μm³ by 5 eV. The sphere's plasmon needs ε₁ near −3.5 and a small ε₂.", "From 2.35 eV to 4.54 eV, ε₁ is negative for one polarisation and positive for another, and that is the widest of several such stretches. But to count as hyperbolic it has to be larger in size than ε₂ in both, and no such range is 0.05 eV wide. Within that stretch it comes nearest at 3.24 eV, where ε is −3.3 + 12i across c and 3.9 + 14i along c."]}, "run_times": {"this_property": ["r²SCAN single point with independent-particle optics (4 atoms, 800 k-points, 68 bands, k·p interpolation between the k-points): 62 s on 4 vCPUs (Intel Xeon)."]}}